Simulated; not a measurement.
{"formula": "SiO2", "space_group": "P4_32_12", "property": "piezoelectric response", "method": {"name": "r²SCAN, from the Berry phases and stresses of strained cells, the Born charges and the vibrations at Γ, at 0 K", "program": "dft", "known_error": "In our tests of r²SCAN on three crystals like wurtzite, d₃₃ was 2 to 20% from the measured one, and a soft crystal's coefficients, or those whose electrons' and atoms' parts largely cancel, can be much further off."}, "notes": ["The coefficients are the independent ones of one domain, in Voigt's notation, with x along a and y in the plane of a and b. e is for a held strain, and d for a free crystal.", "The remaining notes are on the crystal's structure and ground state.", "A real form can lie above another if it is made at high pressure or temperature. DFT can also misrank two forms, as r²SCAN puts rutile above anatase, and hcp Co above bcc.", "The gap in r²SCAN is typically 20 to 30% too narrow, by our tests."], "caution": "Some of these results are doubtful; see the notes after them.", "structure": {"cell": {"a": 7.527, "c": 8.645}, "sites": [["Si", "4a", 0.085, 0.085, 0], ["Si", "8b", 0.1194, 0.6749, 0.999], ["O", "8b", 0.0576, 0.3753, 0.404], ["O", "8b", 0.1191, 0.8836, 0.4521], ["O", "8b", 0.1359, 0.2057, 0.1469]], "relaxed_in": "r²SCAN", "starting_structure": "a measured one from the Crystallography Open Database"}, "values": {"largest_longitudinal_e_C_per_m2": null, "largest_longitudinal_d_pC_per_N": null, "largest_shear_d_pC_per_N": null, "size_of_hydrostatic_d_pC_per_N": null, "largest_longitudinal_g_mV_m_per_N": null, "largest_thickness_coupling_k2_percent": null, "largest_shear_thickness_coupling_k2_percent": null, "largest_clamped_film_e31f_C_per_m2": null, "largest_harvesting_figure_GPa": null, "e_C_per_m2": null, "d_pC_per_N": null}, "ground_state": {"method": "r²SCAN", "program": "dft", "energy_above_hull_meV_per_atom": 11, "magnetic_order": "none"}, "notes_on_the_results": {"notes": ["No reliable coefficients were found. With the atoms free, the lowest eigenvalue of the elastic constants, which counts a shear's constant twice, is −401.8 GPa, and still −45.7 GPa with the vibrations and strains stiffened by their likely error, so in this method the structure is mechanically unstable. The lowest eigenvalue belongs to a strain in the proportions ε₁ = 1, ε₂ = −1, with x along a and y in the plane of a and b. What the strained cells gave in r²SCAN follows. Those numbers are for a cell that is held in this shape, and don't count as results. Elastic constants, with the atoms free and no field: C₁₁ = −81.2, C₁₂ = 321, C₁₃ = 14.0, C₃₃ = 14.1, C₄₄ = 16.1 and C₆₆ = 32.4 GPa. Piezoelectric stress coefficient, with x along a and y in the plane of a and b: e₁₄ = 0.03 C/m².", "The lowest vibration at Γ, at 13 cm⁻¹, is too near zero to tell whether the crystal would distort.", "The remaining notes are on the crystal's structure and ground state.", "The crystal lies 11 meV per atom above another structure of this formula, a measured one (COD 9005017) in space group P3_221."]}, "run_times": {"this_property": ["r²SCAN DFPT Γ-point phonons, permittivity and Born charges with their ground state (36 atoms, 3×3×3 k-mesh): 9.3 min on 16 vCPUs (AMD EPYC).", "r²SCAN single point with Berry-phase polarisation, 2 runs (36 atoms, 48 k-points): 61 to 69 s each on 4 vCPUs (AMD EPYC).", "r²SCAN single point with Berry-phase polarisation, 3 runs (36 atoms, 48 k-points): 36 to 39 s each on 16 vCPUs (AMD EPYC), summing to 1.9 min.", "Together these used 3.1 vCPU-hours."]}}